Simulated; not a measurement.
{"formula": "Mn2TiO6", "space_group": "P-31m", "property": "band gap and magnetic moments under pressure", "method": {"name": "r²SCAN+U (U = 1.7 eV on Mn and 1.4 eV on Ti), from cells of slightly less and more volume with the shape and atoms relaxed, at 0 K", "program": "dft", "known_error": "In our tests of r²SCAN on nine mostly stiff crystals without moments, the gap's dE/d ln V was on average 1.0 eV from the measured one and its dE/dP 7 meV per GPa, though a soft crystal's error per GPa can be many times that, and those tests say nothing of a magnet's slopes."}, "notes": ["The remaining notes are on the crystal's structure and ground state.", "In our tests on oxides, the gap in r²SCAN with a U missed measured ones by 0.5 eV on average, and was about as often too wide as too narrow.", "r²SCAN+U can choose the wrong magnetic order, or give one to a crystal that really has none."], "structure": {"cell": {"a": 4.78, "c": 4.326}, "sites": [["Mn", "2c", "1/3", "2/3", 0], ["Ti", "1b", 0, 0, 0.5], ["O", "6k", 0.3402, 0, 0.2388]], "relaxed_in": "r²SCAN+U (U = 1.7 eV on Mn and 1.4 eV on Ti)", "starting_structure": "a calculated one from the Open Quantum Materials Database"}, "values": {"gap_slope_with_pressure_meV_per_GPa": 12.7, "gap_slope_with_log_volume_eV": -3.06, "least_direct_gap_slope_with_log_volume_eV": -3.29, "log_moment_slope_with_log_volume": 0.45, "hydrostatic_bulk_modulus_GPa": 241}, "ground_state": {"method": "r²SCAN+U", "program": "dft", "energy_above_hull_meV_per_atom": 27, "band_gap_eV": 1.87, "magnetic_order": "antiferromagnetic"}, "notes_on_the_results": {"notes": ["With 2% less and more volume (steps of 0.02 in ln V), and the shape and atoms relaxed, in the same magnetic order, the pressure changes by +5.04 and −4.62 GPa, which is a bulk modulus of 241 GPa. Each 1% of volume changes a by 0.29% and c by 0.43%.", "The r²SCAN+U gap changes by +60 meV when squeezed and by −62 meV when stretched, so dE/d ln V is −3.06 eV and dE/dP is 12.7 meV per GPa.", "The least direct gap changes by +65 meV when squeezed and by −67 meV when stretched, so its dE/d ln V is −3.29 eV and its dE/dP is 13.6 meV per GPa.", "The integral of the spin density's size, which is 0.71 μB per atom, changes by −0.88% when squeezed and by +0.92% when stretched, so d ln m/d ln V is 0.45."]}, "run_times": {"this_property": ["r²SCAN+U relaxation in a fixed cell, 5 runs (18 atoms, 320 k-points, spin-polarised): from 13 s (1 step) to 20 s (4 steps) on 16 vCPUs (AMD EPYC), summing to 82 s.", "r²SCAN+U single point with band energies, 3 runs (18 atoms, 320 k-points, bands at 26 k-points, spin-polarised): 11 to 14 s each on 16 vCPUs (AMD EPYC), summing to 37 s.", "Together these used 32 vCPU-minutes."]}}